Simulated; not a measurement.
{"subject": "Diffusion of one Nb adatom at a B step (with a triangular microfacet) of Zr(0001)", "series": ["Adatoms at a B step (with a triangular microfacet) of Zr(0001), in which the adatom changes", "Nb adatoms at a B step (with a triangular microfacet) of metals' close-packed faces, in which the substrate's metal changes"], "substrate": "The cell has Zr₁₀₈ and one adatom, in 9.55 × 22.64 Å at 90°, and is 26.2 Å high. It was cut from the hcp crystal (a = 3.185 Å in PBEsol, and r²SCAN+rVV10's c/a of 1.589), with close-packed rows along x, and its lowest 54 atoms are held. The slab is the vicinal (1 0 -1 8) face, whose straight steps have no kinks and lie only four or five rows apart. The clean slab was relaxed in each semilocal method, also from one random shake, which found nothing lower by over 0.02 eV. No other reconstruction was tried, whatever the real face does.", "method": {"PBEsol": "Plane-wave PAW in the DFT code, with a cutoff of 420 eV (the middle of a smooth one), 3 × 2 k-points shifted off Γ, Gaussian smearing of 0.15 eV extrapolated to zero, and a dipole correction. Spin is collinear, with a free moment. Each site and saddle is converged to 0.03 eV/Å on DFT's own forces, and each saddle's DFT curvature along its path is negative or nearly zero, unless a doubt says otherwise. Forces had an SCF tolerance of 1e-6 eV an atom, which is looser than the default. Each energy had the default, and the program's search for lower electronic states. In a magnetic slab that search keeps the order of the slab's moments.", "r²SCAN+rVV10": "Converged in the same way at its own lattice constant (+1.5%), with a cutoff of 450 eV. Its points began at PBEsol's, and it had no search of its own for other sites or paths.", "RPBE": "Converged in the same way at its own lattice constant (+2.4%), with a cutoff of 420 eV. Its points began at PBEsol's, and it had no search of its own for other sites or paths.", "search": "The learned potential PET-MAD-S v1.6.0 and then PET-OMAD-S v1.0.0, corrected to this case's 69 PBEsol points, proposed the structures. From 22 unlike places it found 5 sites and traced 5 paths between sites, and 2 exchanges with one surface atom, of which DFT followed the lowest if it came within about 0.6 eV of the hops. Every energy here is DFT's, but which sites a saddle joins, and the stability of each point in other directions, rest on that corrected potential.", "left_out": "The energies have no zero-point or thermal part, and no spin–orbit coupling. The cell is neutral, and the surface has no defects but those named."}, "known_errors": ["Against 5 measured barriers along steps, r²SCAN+rVV10's median error is 35% (0.27 eV), and against 10 measured Ehrlich–Schwoebel barriers it is 0.15 eV (120% of their mean size), with 0.68 eV the worst. PBEsol's are 39% and 136%, and RPBE's 30% and 98%. Always guessing the median measured value would err by 18% and 0.05 eV (44%), so both miss our marks. It was noticed afterwards that one measured descent probably counts from a trap at the step's brink. Counted so, r²SCAN+rVV10's median error falls to 0.10 eV (85%), which still misses. Real steps have kinks, at which descent can be easier. On flat faces, mostly of metals, r²SCAN+rVV10's barriers have a median error of 26% against 87 measurements, which misses our mark of 20%.", "Against 26 measured adsorption energies of metal atoms, nearly all on metals, r²SCAN+rVV10's median error is 26% (0.53 eV; always guessing the measured median gives 15%), and it binds too strongly in 21. That misses our mark of 10%.", "A harder search from other starts, begun on another potential, was made for 7 random cases of this sort (1 slower one had not ended, and may do worse). It changed none of 27 barriers by over 0.03 eV, and 1 more had a value in only one of the searches. Rearranged structures are only met by chance, and it met one over 0.1 eV below the usual search's lowest in none of those cases.", "In 4 random cases at steps, one more layer with a finer k-mesh and more vacuum changed barriers by a mean of 0.02 eV (4% of their mean size) and at most 0.05 eV, and adsorption energies by a mean of 0.01 eV (1% or less of their mean size) and at most 0.01 eV. It changed one case's Ehrlich–Schwoebel barriers by more, from +0.09 to -0.06 eV by a hop, and from -0.07 to -0.16 by exchange. Wider terraces weren't tried. "], "meanings": "An adsorption energy is from the clean slab and the free atom, and is negative where the atom binds. The terrace's hop runs along the step, between the first and second rows behind the edge's own. A barrier for descending counts from the lowest site at the brink, or from the terrace's if the brink has none. An Ehrlich–Schwoebel barrier is the descent's saddle less that of the terrace's hop. In an exchange the adatom takes the place of an atom of the edge, and pushes it out to the step's foot. Exchange on the terrace and along the foot isn't covered, though on some (100) faces it is the terrace's easier move.", "doubts": ["Some of these results are doubtful; see the notes after them."], "energies_eV": {"barrier for hopping on the terrace": {"r²SCAN+rVV10": 0.048, "RPBE": 0.062}, "barrier for hopping along the step's foot": {"PBEsol": 0.279, "r²SCAN+rVV10": 0.274, "RPBE": 0.238}, "barrier for descending by a hop": {"PBEsol": 0.87, "r²SCAN+rVV10": 1.196, "RPBE": 1.045}, "Ehrlich–Schwoebel barrier, by a hop": {"r²SCAN+rVV10": 1.05, "RPBE": 0.894}, "barrier for descending by exchange": {"PBEsol": 0.029, "r²SCAN+rVV10": 0.176, "RPBE": 0.132}, "Ehrlich–Schwoebel barrier, by exchange": {"r²SCAN+rVV10": 0.03, "RPBE": -0.02}, "energy at the step's foot, from the terrace": {"r²SCAN+rVV10": -1.116, "RPBE": -1.139}, "adsorption energy at the step's foot": {"PBEsol": -6.843, "r²SCAN+rVV10": -5.841, "RPBE": -5.628}, "adsorption energy in the rearranged structure": {"PBEsol": -7.178}}, "agreement_between_methods": ["The barrier for hopping along the step's foot spans 0.041 eV among these 3 methods, or 16% of their mean size.", "They disagree on the sign of the Ehrlich–Schwoebel barrier, by exchange.", "The adsorption energy at the step's foot spans 1.215 eV among these 3 methods, or 20% of their mean size.", "Of descent by a hop and descent by exchange, descent by exchange is lower in PBEsol, r²SCAN+rVV10 and RPBE."], "rates_per_second": {"about": "At 25, 100, 250 and 400 °C, for crossing one copy of that saddle from the site that its barrier counts from, by transition-state theory with no tunnelling or recrossing. Every method takes PBEsol's prefactors, which treat the adatom alone, on a held slab, as a quantum harmonic oscillator. The prefactors haven't been checked against measurements, and an error of 0.1 eV in a barrier changes a rate 49-fold at 25 °C and 5.6-fold at 400 °C.", "hopping on the terrace": {"prefactor": "1.3e12, 1.3e12, 1.3e12, 1.3e12 (from vibrations of 1.5, 2.0 and 4.4 THz at the site, and 2.2 and 4.6 THz across the saddle)", "note": "The barrier is under 3 kT from 25 °C in r²SCAN+rVV10 and RPBE, and from 100 °C in PBEsol. The motion is then no longer by separate hops, and the rate is only a scale.", "PBEsol": "3.1e10, 6.6e10, 1.6e11, 2.5e11", "r²SCAN+rVV10": "2.0e11, 2.9e11, 4.5e11, 5.7e11", "RPBE": "1.2e11, 1.9e11, 3.3e11, 4.5e11", "fastest_over_slowest": "6.5, 4.4, 2.9, 2.3"}, "hopping along the step's foot": {"prefactor": "1.3e12, 1.3e12, 1.3e12, 1.3e12 (assumed to be that for hopping on the terrace, so these rates may be tenfold off or more)", "PBEsol": "2.5e7, 2.2e8, 2.7e9, 1.1e10", "r²SCAN+rVV10": "3.1e7, 2.6e8, 3.0e9, 1.2e10", "RPBE": "1.2e8, 8.0e8, 6.7e9, 2.2e10", "fastest_over_slowest": "4.9, 3.6, 2.5, 2"}, "descending by a hop": {"prefactor": "4.9e11, 4.9e11, 5.0e11, 5.0e11 (from vibrations of 1.3, 2.4 and 4.2 THz at the site, and 5.0 and 5.3 THz across the saddle)", "PBEsol": "9.6e-4, 8.7e-1, 2.1e3, 1.5e5", "r²SCAN+rVV10": "3.0e-9, 3.5e-5, 1.5e0, 5.5e2", "RPBE": "1.1e-6, 3.8e-3, 4.2e1, 7.5e3", "fastest_over_slowest": "3.2e5, 2.5e4, 1.4e3, 2.8e2"}, "descending by exchange": {"prefactor": "1.3e12, 1.3e12, 1.3e12, 1.3e12 (assumed to be that for hopping on the terrace, so these rates may be tenfold off or more)", "note": "The barrier is under 3 kT from 25 °C in PBEsol, and from 250 °C in RPBE. The motion is then no longer by separate hops, and the rate is only a scale.", "PBEsol": "4.2e11, 5.3e11, 6.9e11, 7.9e11", "r²SCAN+rVV10": "1.4e9, 5.5e9, 2.6e10, 6.3e10", "RPBE": "7.7e9, 2.2e10, 7.0e10, 1.3e11", "fastest_over_slowest": "3.1e2, 97, 26, 13"}}, "sites_and_saddles_in_PBEsol": {"terrace site": {"nearest_neighbours_A": "1 Zr at 2.60, 1 Zr at 2.63, 1 Zr at 2.89", "distance_beyond_the_edge's_row_A": -3.92, "height_over_the_edge's_row_A": 1.94, "most_displaced_atom_of_the_slab": "Zr, by 0.25 Å", "adatom's_Hirshfeld_moment_muB": 1.3, "cell's_moment_muB": 1.77, "change_in_the_work_function_eV": -0.1, "atoms_around_the_adatom_A": "Nb 0.00 0.00 0.00; Zr -0.47 -1.13 -2.29; Zr 1.17 1.64 -1.68; Zr -1.98 1.51 -1.47; Zr 2.55 -1.12 -1.96; Zr -0.48 4.16 -0.98; Zr -3.61 -1.17 -2.03"}, "saddle on the terrace": {"nearest_neighbours_A": "1 Zr at 2.50, 2 Zr at 2.86", "distance_beyond_the_edge's_row_A": -3.81, "height_over_the_edge's_row_A": 1.93, "most_displaced_atom_of_the_slab": "Zr, by 0.39 Å", "adatom's_Hirshfeld_moment_muB": 1.32, "cell's_moment_muB": 1.84, "change_in_the_work_function_eV": -0.12, "adatom's_rough_share_of_the_motion_along_the_path": 0.79, "atoms_around_the_adatom_A": "Nb 0.00 0.00 0.00; Zr 0.00 1.64 -1.89; Zr -1.50 -1.23 -2.09; Zr 1.50 -1.23 -2.09; Zr -3.09 1.40 -1.37; Zr 3.10 1.40 -1.37"}, "site at the brink": {"energy_over_the_terrace_site_eV": -0.137, "nearest_neighbours_A": "1 Zr at 2.46, 2 Zr at 2.72", "distance_beyond_the_edge's_row_A": -1.43, "height_over_the_edge's_row_A": 1.81, "most_displaced_atom_of_the_slab": "Zr, by 0.36 Å", "adatom's_Hirshfeld_moment_muB": 0.66, "cell's_moment_muB": 0.88, "change_in_the_work_function_eV": -0.04, "atoms_around_the_adatom_A": "Nb 0.00 0.00 0.00; Zr 0.00 -0.98 -2.26; Zr 1.48 1.81 -1.39; Zr -1.48 1.81 -1.39; Zr 3.04 -0.77 -1.80; Zr -3.05 -0.77 -1.80"}, "saddle of the descent by a hop": {"energy_over_the_terrace_site_eV": 0.733, "nearest_neighbours_A": "2 Zr at 2.36", "distance_beyond_the_edge's_row_A": 0.69, "height_over_the_edge's_row_A": 1.0, "most_displaced_atom_of_the_slab": "Zr, by 0.69 Å", "adatom's_Hirshfeld_moment_muB": 0.0, "change_in_the_work_function_eV": 0.02, "adatom's_rough_share_of_the_motion_along_the_path": 0.68, "atoms_around_the_adatom_A": "Nb 0.00 0.00 0.00; Zr 2.14 -0.05 -0.99; Zr -2.14 -0.07 -1.00; Zr 0.00 -2.55 -1.50; Zr 0.00 0.72 -2.91; Zr -1.65 -1.81 -3.81; Zr 1.66 -1.81 -3.80; Zr -1.62 3.41 -2.54; Zr 1.61 3.42 -2.54"}, "saddle of the descent by exchange": {"energy_over_the_terrace_site_eV": -0.109, "nearest_neighbours_A": "1 Zr at 2.46, 1 Zr at 2.60, 1 Zr at 2.87, 1 Zr at 2.89", "distance_beyond_the_edge's_row_A": -1.2, "height_over_the_edge's_row_A": 1.52, "most_displaced_atom_of_the_slab": "Zr, by 0.50 Å", "adatom's_Hirshfeld_moment_muB": 0.0, "change_in_the_work_function_eV": -0.03, "adatom's_rough_share_of_the_motion_along_the_path": 0.28, "atoms_around_the_adatom_A": "Nb 0.00 0.00 0.00; Zr -0.84 1.93 -1.27; Zr 1.05 -1.42 -1.90; Zr 2.18 1.38 -1.26; Zr -2.15 -1.09 -1.58; Zr -0.45 0.18 -3.87"}, "site at the step's foot": {"nearest_neighbours_A": "1 Zr at 2.60, 1 Zr at 2.64, 1 Zr at 2.76, 1 Zr at 3.10", "distance_beyond_the_edge's_row_A": 2.22, "height_over_the_edge's_row_A": -0.4, "most_displaced_atom_of_the_slab": "Zr, by 0.32 Å", "adatom's_Hirshfeld_moment_muB": 0.0, "change_in_the_work_function_eV": 0.0, "atoms_around_the_adatom_A": "Nb 0.00 0.00 0.00; Zr 0.61 -2.53 0.06; Zr 0.67 1.83 -1.77; Zr -0.99 -0.95 -2.39; Zr 2.12 -0.94 -2.05; Zr -2.40 -2.06 -0.10; Zr -2.42 1.54 -1.46"}, "saddle along the step's foot": {"energy_over_the_terrace_site_eV": -1.127, "nearest_neighbours_A": "1 Zr at 2.78, 4 Zr at 2.80", "distance_beyond_the_edge's_row_A": 2.36, "height_over_the_edge's_row_A": -0.27, "most_displaced_atom_of_the_slab": "Zr, by 0.13 Å", "adatom's_Hirshfeld_moment_muB": 0.0, "change_in_the_work_function_eV": 0.02, "adatom's_rough_share_of_the_motion_along_the_path": 0.44, "atoms_around_the_adatom_A": "Nb 0.00 0.00 0.00; Zr 0.00 -1.14 -2.54; Zr 1.55 -2.32 -0.22; Zr 1.57 1.53 -1.74; Zr -1.58 1.52 -1.74; Zr -1.55 -2.32 -0.23; Zr 3.23 -1.13 -2.37; Zr -3.24 -1.13 -2.38"}, "rearranged structure": {"energy_over_the_terrace_site_eV": -1.74, "nearest_neighbours_A": "1 Zr at 2.62, 1 Zr at 2.72, 1 Zr at 2.78, 1 Zr at 2.81, 1 Zr at 2.92, 2 Zr at 3.08", "distance_beyond_the_edge's_row_A": -0.4, "height_over_the_edge's_row_A": -0.2, "most_displaced_atom_of_the_slab": "Zr, by 2.25 Å, with its neighbours 1 Nb at 2.62, 1 Zr at 2.82, 1 Zr at 3.00, 1 Zr at 3.09 Å", "adatom's_Hirshfeld_moment_muB": 0.0, "change_in_the_work_function_eV": -0.05, "atoms_around_the_adatom_A": "Nb 0.00 0.00 0.00; Zr -0.07 2.55 0.61; Zr -0.57 -1.22 -2.37; Zr 1.17 -2.52 -0.15; Zr 2.76 0.39 0.34; Zr 1.31 1.75 -1.93; Zr -1.79 1.72 -1.82; Zr -3.07 0.17 0.21; Zr -2.12 -2.56 -0.10; Zr 2.58 -1.03 -2.33"}}, "clean_surface": {"work_function_eV": {"PBEsol": 3.9, "r²SCAN+rVV10": 3.82, "RPBE": 3.65}, "largest_Hirshfeld_moment_of_an_atom_muB": {"PBEsol": 0.0, "r²SCAN+rVV10": 0.97, "RPBE": 0.48}}, "free_atom": {"moment_muB": {"PBEsol": 5.0, "r²SCAN+rVV10": 5.0, "RPBE": 5.0}, "has_fractional_occupations_in": ["PBEsol"]}, "notes_on_the_results": {"doubts": ["The search met a structure in which the atom has gone beneath the surface, or displaced or reacted with its atoms, and which is 0.34 eV lower in PBEsol. So any barriers are those of a metastable adatom. In PBEsol that structure is the exchange's end.", "For the saddle on the terrace, site at the step's foot, saddle along the step's foot and clean slab, the program warned in RPBE that it couldn't confirm the electronic state as the lowest.", "The clean slab is magnetic in r²SCAN+rVV10 (up to 0.97 μB on an atom) and RPBE (up to 0.48 μB on an atom), but not in PBEsol. That magnetism may be an error of the functional, which its values then carry."]}, "run_times": ["r²SCAN+rVV10 relaxation of a bulk metal in the DFT code (2 atoms): 15 s on 8 vCPUs (AMD EPYC).", "r²SCAN+rVV10 relaxation of a clean slab (108 atoms): 308 s on one H100.", "PBEsol relaxation of a bulk metal in the DFT code (2 atoms): 10 s on 8 vCPUs (AMD EPYC).", "PBEsol relaxation of a clean slab, 2 runs (108 atoms): 24 to 37 s each on one H100.", "search for sites and paths on the learned potential PET-MAD-S v1.6.0 (109 atoms): 534 s on 8 vCPUs (Intel Xeon).", "PBEsol single points that steer the search in the DFT code, 15 runs (109 atoms): 18 to 46 s each on one H100.", "search for sites and paths on the learned potential PET-OMAD-S v1.0.0, corrected to the DFT points so far, 4 runs (109 atoms): 233 to 1,321 s each on 8 vCPUs (AMD EPYC, Intel Xeon).", "PBEsol points that settle a minimum, and its search for lower states, in the DFT code, 4 runs (109 atoms): 40 to 102 s each on one H100.", "PBEsol points that settle a saddle, and its search for lower states, in the DFT code, 6 runs (109 atoms): 58 to 122 s each on one H100.", "PBEsol single point of a clean slab, with the search for lower states, in the DFT code (108 atoms): 32 s on one H100.", "PBEsol states of a free atom in the DFT code (1 atoms): 28 s on 8 vCPUs (AMD EPYC).", "PBEsol single points for the adatom's vibrations in the DFT code, 4 runs (109 atoms): 34 to 60 s each on one H100.", "r²SCAN+rVV10 single point of a clean slab, with the search for lower states, in the DFT code (108 atoms): 64 s on one H100.", "r²SCAN+rVV10 states of a free atom in the DFT code (1 atoms): 89 s on 8 vCPUs (AMD EPYC).", "r²SCAN+rVV10 points that settle a minimum, and its search for lower states, in the DFT code, 3 runs (109 atoms): 127 to 153 s each on one H100.", "r²SCAN+rVV10 points that settle a saddle, and its search for lower states, in the DFT code, 5 runs (109 atoms): 149 to 256 s each on one H100.", "RPBE relaxation of a bulk metal in the DFT code (2 atoms): 9 s on 8 vCPUs (AMD EPYC).", "RPBE relaxation of a clean slab, 2 runs (108 atoms): 90 to 130 s each on one H100.", "RPBE single point of a clean slab, with the search for lower states, in the DFT code (108 atoms): 110 s on one H100.", "RPBE states of a free atom in the DFT code (1 atoms): 17 s on 8 vCPUs (AMD EPYC).", "RPBE points that settle a minimum, and its search for lower states, in the DFT code, 3 runs (109 atoms): 129 to 151 s each on one H100.", "RPBE points that settle a saddle, and its search for lower states, in the DFT code, 5 runs (109 atoms): 132 to 214 s each on one H100."]}